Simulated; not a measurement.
{"formula": "Ba2Pd6SnGe", "space_group": "C2/m", "property": "optical response and colour of a metal", "method": {"name": "r²SCAN", "program": "dft", "known_error": "In our tests on 21 metals, its reflectance near 633 nm missed the measured one by 4 percentage points in the median, but by 19 to 28 in copper, TiN and AuAl₂, and in an earlier test by 38 in VN."}, "notes": ["The spectrum is that of independent particles, without local fields or spin–orbit coupling. The free electrons' damping isn't calculated, but taken as 0.1 eV. The transitions between bands are smeared by 0.1 eV, and their lifetimes, which would smooth peaks and dips, are left out.", "A reflectance is a flat surface's at normal incidence, and the colour is that of its mirror reflection in daylight. They and ε are means over polarisations. The film is free-standing and has that mean ε, and the sunlight is AM1.5G. The sphere is far smaller than the wavelength, and a value for a range is a mean over photon energy.", "The lowest plasmon is taken as the first energy at which ε₁ rises through zero with an ε₂ under 2, or under 5 if that zero is sharp. The strongest peak of energy loss can lie far higher. Over 8 eV ε₁ often grazes zero, so the plasmon can be many eV wide, and another zero could have counted. Its energy hasn't been tested against measurement."], "values": {"unscreened_plasma_energy_of_free_electrons_eV": 3.39, "least_unscreened_plasma_energy_over_polarisations_eV": 3.32, "polarisation_of_plasmon_and_onset": "none, as they are those of the mean ε", "lowest_plasmon_eV": 10.21, "interband_onset_eV": null, "reflectance_percent": {"450 nm": 54, "550 nm": 50, "633 nm": 49, "650 nm": 49}, "permittivity_at_633_nm": {"ε1": 1.8, "ε2": 16}, "interband_ε2": {"0.5 eV": 32, "0.75 eV": 23, "1 eV": 19, "1.25 eV": 17, "1.5 eV": 17, "2 eV": 16, "3 eV": 9.3, "5 eV": 4.4}, "colour_CIELAB": {"L*": 76, "a*": 0, "b*": -3, "C*": 3}, "sunlight_absorbed_by_an_opaque_piece_percent": 47, "daylight_through_a_10_nm_film_percent": 27, "width_of_hyperbolic_range_eV": 0.0, "absorption_of_a_small_sphere_in_water_um2_per_um3": {"400 to 700 nm": 19, "700 to 1350 nm": 7.1}, "mean_interband_ε2_from_800_to_2500_nm": 20}, "structure": {"cell": {"a": 12.344, "b": 5.759, "c": 8.411, "beta": 129.86}, "sites": [["Ba", "4i", 0.2475, 0, 0.7953], ["Pd", "4i", 0.2529, 0, 0.379], ["Pd", "8j", 0.0308, 0.2513, 0.2907], ["Sn", "2a", 0, 0, 0], ["Ge", "2d", 0, 0.5, 0.5]], "relaxed_in": "r²SCAN", "starting_structure": "a calculated one from the Alexandria database"}, "ground_state": {"method": "r²SCAN", "program": "dft", "energy_above_hull_meV_per_atom": 31, "magnetic_order": "none"}, "notes_on_the_results": {"notes": ["The free electrons' plasma energy is 3.39 eV (3.4 nearly perpendicular to the bc plane, 3.4 along b and 3.3 at 6° from c). The mean ε₁ first rises through zero at 1.14 eV, but with an ε₂ of 18 that is too damped to count as a plasmon. The lowest zero that is sharp, or has little loss, is the plasmon at 10.21 eV.", "The mean ε₂ of the transitions between bands is already over 1 at 0.3 eV, the lowest energy that is looked at, so no onset is given. A clear window, in which it stays under 1 just above the plasmon, is looked for only where the plasmon lies under 5 eV.", "At 633 nm, by axis, ε is −2.2 + 17i at 5° from c, 2.3 + 15i along b and 5.2 + 17i nearly perpendicular to the bc plane. Depending on the polarisation, the reflectance runs from 46 to 53%, a contrast of 7 points.", "The absorption of a small sphere of it in water has no strong, clear peak between 0.5 and 5 eV, but rises to 80 μm² per μm³ by 5 eV. The sphere's plasmon needs ε₁ near −3.5 and a small ε₂.", "From 5.17 eV to 7.03 eV, ε₁ is negative for one polarisation and positive for another, and that is the widest of several such stretches. But to count as hyperbolic it has to be larger in size than ε₂ in both, and no such range is 0.05 eV wide. Within that stretch it comes nearest at 6.25 eV, where ε is −0.65 + 3.7i at 5° from c and 0.60 + 3.4i along b."]}, "run_times": {"this_property": ["r²SCAN single point with independent-particle optics (10 atoms, 288 k-points, 144-point k-mesh for the optics, 184 bands, k·p interpolation between the k-points): 57 s on 16 vCPUs (AMD EPYC)."]}}